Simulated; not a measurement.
{"formula": "Li2NpSnCl8", "space_group": "P-1", "property": "Mössbauer parameters", "of": {"nucleus": "237Np"}, "method": {"name": "r²SCAN", "program": "dft", "known_error": "In our tests its isomer shifts missed 6 measured ones by 6 mm/s on average, of a range of 92."}, "notes": ["The parameters are for atoms at rest. They are calculated with harder PAW data than usual. Velocities are for the γ ray of 59.54 keV. They are calculated without the U, on the structure and in the magnetic order that r²SCAN+U gave. The coupling is eQVzz, for the ground level's tabulated quadrupole moment Q of +3886 mb (Stone, IAEA, INDC(NDS)-0833, 2021).", "The isomer shift is against NpAl₂, from the density at the nucleus by a straight line that is fitted to the measured shifts of 6 sites. So few sites, of which only one is in a metal, make the known error itself unsure. The one of Np(VI) was missed by 16 mm/s when it was left out of the fit. We haven't compared this nucleus's calculated couplings with measured ones.", "Spin–orbit coupling is left out, which can move the gradients at and beside Np and Sn. In our tests it moved some heavy elements' by next to nothing, and Bi's in Bi₂Se₃ by over half.", "The gradients are those of the magnetic state, whose order, uneven filling of the orbitals or slight distortion can give a site a gradient or an asymmetry that the structure's symmetry forbids.", "The remaining notes are on the crystal's structure and ground state.", "The ground state's moments on neptunium are the spins alone, without the orbital moments that spin–orbit coupling brings. The real moments on neptunium, and their order, may be quite different, or they may vanish.", "r²SCAN+U can choose the wrong magnetic order, or give one to a crystal that really has none."], "caution": "The crystal's structure or ground state is in some doubt; see the notes after the results.", "structure": {"cell": {"a": 6.459, "b": 6.634, "c": 8.456, "alpha": 72.45, "beta": 89.97, "gamma": 78.84}, "sites": [["Li", "2i", 0.4559, 0.3595, 0.6751], ["Np", "1a", 0, 0, 0], ["Sn", "1b", 0, 0, 0.5], ["Cl", "2i", 0.1144, 0.2259, 0.1771], ["Cl", "2i", 0.1135, 0.2437, 0.7117], ["Cl", "2i", 0.3712, 0.7517, 0.0557], ["Cl", "2i", 0.3981, 0.7353, 0.5527]], "relaxed_in": "r²SCAN+U (U = 1 eV on Np)", "starting_structure": "a calculated one from the Alexandria database"}, "values": {"sites": {"Np": {"isomer_shift_mm_per_s": -4, "quadrupole_coupling_mm_per_s": null}}}, "ground_state": {"method": "r²SCAN+U", "program": "dft", "energy_above_hull_meV_per_atom": 85, "magnetic_order": "ferromagnetic", "kind_of_order_is_decided_in_this_method": false}, "notes_on_the_results": {"notes": ["At Np the calculation gives a quadrupole coupling eQVzz of +36.29 mm/s, from Vzz = +18.5 at 87° to its shortest bond (to Cl) and η = 0.14, with Vzz in 10²¹ V/m².", "No quadrupole coupling is given as a value, since the f shell may be partly filled, and this calculation can't be relied on for which of its orbitals are filled.", "No hyperfine field is given, since at Np it usually comes mostly from the 5f electrons' orbital moment, which needs spin–orbit coupling.", "The remaining notes are on the crystal's structure and ground state.", "The magnetic order is undecided, since the lowest states are too close to rank with confidence.", "The gap depends on the order: in r²SCAN+U and on the same k-points, another state, with opposed spins and no net moment, has a gap that is 0.06 eV wider.", "The electrons with a U may settle in several states, and this is the lowest that a search found in this cell."]}, "run_times": {"this_property": ["r²SCAN single point (12 atoms, 36 k-points, spin-polarised): 98 s on 4 vCPUs (Intel Xeon).", "r²SCAN single point (12 atoms, 120 k-points, spin-polarised): 19 s on 16 vCPUs (AMD EPYC).", "r²SCAN single point with electric field gradients (12 atoms, 120 k-points, spin-polarised, 800 eV cutoff): 40 s on 16 vCPUs (AMD EPYC).", "Together these used 22 vCPU-minutes."]}}